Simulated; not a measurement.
{"step": "SiFI2* → SiI2* + F*", "face": "ZrSi₂(021)", "about": "Part of a network of reactions for the thermal atomic layer deposition of ZrSi2 on itself. The slab was cut from the crystal at rev-vdW-DF2's lattice (a = 3.698, b = 14.789, c = 3.674 Å), and is 8.9 Å thick, with its lowest 56% of atoms held and Si outermost. In rev-vdW-DF2 it had the lowest surface energy, by only 2.8%, of 36 endings of 9 low-index faces that aren't polar, each in its smallest cell, at chemical potentials midway between those of the film's equilibria with its two neighbouring solids. In rev-vdW-DF2's tests of this slab with Cl, CO and an adatom, a finer k-mesh than the energies' moved an energy of adsorption by up to 0.02 eV (1.3%), a wider cell (where the site was the same) by 0.03 eV (2.3%), and more held layers by 0.10 eV (7.1%), where the percentages are of those energies' mean size. By rev-vdW-DF2's static energies this ending would take up more Si even at the film's Si-poor limit, so a lone fragment here binds to a face that would probably be partly covered.", "method": "Plane-wave PAW DFT in our DFT code. rev-vdW-DF2 made the structures and vibrations, from starts that learned potentials proposed, and r²SCAN+rVV10, optB88-vdW and RPBE are single points on those structures. optB88-vdW is close kin to rev-vdW-DF2, so their agreement shows little, and RPBE has no dispersion, so it binds large fragments too weakly. A star marks what is adsorbed. Each fragment is alone in its cell on a clean face, where a film that grows is crowded and rough. Energies are electronic, with no zero-point energy unless they say so. The slab is Zr18Si36, with its lowest 30 atoms held, in a cell of 0.92 nm² by 25 Å, with a dipole correction. Its k-mesh is 2×2 shifted for structures and 3×3 for energies, which are extrapolated from a Gaussian smearing of 0.2 eV. Each energy had a search for lower electronic states. rev-vdW-DF2's also tested for a magnet, and the other methods have spin only where it found one. Wavenumbers are with the slab held still, so by the reduced mass the stretch of a bond to one of its atoms is too low, by up to about half where that atom is much the lighter. Reactants and products are each at their lowest found, and apart, from runs that aren't among those timed here. Atoms count as bonded within 1.22 times the sum of their covalent radii plus 0.1 Å, and hollows of different stacking aren't told apart.", "search": "The learned potential PET-MAD began 18 scans and 40 guesses with the bonds half made, and refined the lowest, which it also tried at 24 other places. Another learned potential climbed from 32 copies of the lowest tops. DFT tried 3 of the lowest paths, and a lower one may exist. Moves between sites and conformers are taken to be faster than the step. One calculator jumped between all these structures, which is the likely cause of any warning on its trajectory's energy.", "known_errors": ["Against 15 barriers of small molecules on Ru, Rh, Ir and NiAl, derived from measurements (three are those of functionals that match molecular beams, one of them RPBE), the mean absolute error was 0.41 eV (46% of the mean size) in rev-vdW-DF2, 0.50 (55%) in r²SCAN+rVV10, 0.35 (39%) in optB88-vdW and 0.16 (18%) in RPBE. On average rev-vdW-DF2 put the 7 from the gas 0.56 eV (77%) too low, the 5 splittings on the surface 0.29 eV (31%) too low and the 3 recombinations 0.28 eV (22%) too high. In rev-vdW-DF2, 29 differences between them of over 0.2 eV (0.87 on average) were 58% off, and 86% had the right sign. So rev-vdW-DF2 missed our pass mark (0.2 eV and 25%, with differences under 50% off and 85% right in sign). RPBE met it. Trends between faces are barely tested. No measured case had a halogen, a precursor or a large ligand, or was on Mo or a silicide.", "A random 162 steps were searched again on PET-MAD alone, about three times as hard and from another seed. In rev-vdW-DF2 its top was over 0.1 eV lower (about 14% of a typical barrier) in 24, and that much higher in 11. Only 10 of the lower ones were converged saddles that lead to the products, and those were at most 0.5 eV lower.", "As a test of the program alone, VASP made r²SCAN+rVV10 single points on the same structures for 1099 steps of smaller fragments without spin. Its barriers differed from our DFT code's by a mean 0.004 eV (0.6% of their mean size), and by at most 0.03."], "outcome": "The top is a saddle that was converged on DFT's forces, with a negative curvature along its mode. DFT relaxations from its two sides gave the structures before and after it. Those could stop at 0.05 eV/Å, so either may be a shelf and no true minimum.", "top_above_the_reactants_eV": {"rev-vdW-DF2": 0.74, "r²SCAN+rVV10": 0.93, "optB88-vdW": 0.76, "RPBE": 0.86, "range": "0.19 eV, 23% of their mean size (0.19 eV without RPBE)"}, "reaction_energy_eV": {"rev-vdW-DF2": -0.29, "r²SCAN+rVV10": -0.26, "optB88-vdW": -0.21, "RPBE": -0.28, "range": "0.08 eV, 31% of their mean size (0.08 eV without RPBE)", "signs": "agree"}, "rates": {"about": "By transition-state theory, at kT/h over the highest in free energy of the top and the two sides, with no tunnelling, diffusion or count of equivalent paths. Where two fragments meet, a constant is per site, and is to be multiplied by both coverages. The adsorbate's atoms vibrate harmonically on a rigid slab, with imaginary modes and those under 50 cm⁻¹ raised to that, which understates the entropy of what is loosely bound.", "°C": [200, 300, 400], "forward": {"rev-vdW-DF2_zero_point_change_to_the_top_eV": -0.04, "rev-vdW-DF2_prefactor_over_the_top_at_300_°C_per_s": "1.8e+12", "log10_rate_constant_per_s": {"rev-vdW-DF2": [4.8, 6.1, 7.1], "r²SCAN+rVV10": [2.7, 4.4, 5.6], "optB88-vdW": [4.6, 6.0, 6.9], "RPBE": [3.5, 5.0, 6.1], "range": [2.1, 1.7, 1.5], "range_without_RPBE": [2.1, 1.7, 1.5]}}, "backward": {"rev-vdW-DF2_zero_point_change_to_the_top_eV": -0.02, "rev-vdW-DF2_prefactor_over_the_top_at_300_°C_per_s": "2.9e+12", "log10_rate_constant_per_s": {"rev-vdW-DF2": [1.7, 3.6, 4.9], "r²SCAN+rVV10": [-0.1, 2.1, 3.7], "optB88-vdW": [2.4, 4.1, 5.4], "RPBE": [0.4, 2.6, 4.0], "range": [2.5, 2.0, 1.7], "range_without_RPBE": [2.5, 2.0, 1.7]}}}, "in_rev-vdW-DF2": {"apart": {"SiFI2*": "Si to 1 Si; I to 1 Zr", "F*": "F to 1 Si and 1 Zr", "SiI2*": "Si to 2 Si and 1 Zr; I to 1 Zr"}, "along_the_path": {"before": {"eV_against_the_top_on_the_structures_mesh": -0.04, "parting_F1–Si2_Å": 1.82, "bonded": "F to 2 Zr; Si to 2 Si; I to 2 Si and 1 Zr"}, "top": {"eV_against_the_top_on_the_structures_mesh": 0.0, "parting_F1–Si2_Å": 2.16, "bonded": "F to 2 Zr; Si to 2 Si; I to 1 Zr"}, "after": {"eV_against_the_top_on_the_structures_mesh": -0.27, "parting_F1–Si2_Å": 3.16, "bonded": "F to 1 Si and 2 Zr; Si to 2 Si and 1 Zr"}}, "at_the_top": {"bonds_to_the_slab_Å": {"F1–Zr(s)": [2.33, 2.33], "Si2–Si(s)": [2.44, 2.44], "I3–Zr(s)": [3.27]}, "own_bonds_Å": {"F1–Si2": 2.16, "Si2–I3": 2.67, "Si2–I4": 2.51}, "bader_charge_e": -0.86, "bader_charges_e": {"F1": -0.83, "Si2": 0.74, "I3": -0.38, "I4": -0.39}, "work_function_eV": {"clean": 4.95, "with_it": 5.01}, "d_band_centre_of_the_bonded_atoms_when_clean_eV": 1.3, "largest_move_of_a_slab_atom_Å": 0.46, "wavenumbers_cm-1": "78i 19 43 45 75 93 97 197 203 265 295 365", "structure_Å": "F1 0.00 0.00 0.46; Si2 1.69 -1.13 1.17; I3 3.79 -2.54 2.03; I4 0.79 -0.53 3.43; Zr(s) 0.74 1.62 -1.05; Zr(s) -1.22 -1.29 -1.05; Si(s) 1.02 -2.84 -0.44; Si(s) 3.02 0.14 -0.44; Zr(s) 3.76 -2.52 -1.24"}}, "run_times": ["a search for a fragment's poses with the learned potential PET-MAD (58 atoms): 207 s on 16 vCPUs (AMD EPYC).", "a search for a step's saddles with the learned potential PET-MAD (58 atoms): 866 s on 16 vCPUs (Intel Xeon).", "rev-vdW-DF2 search for a saddle and its ends in our DFT code, with the learned potential PET-MAD choosing the steps, 2 runs (58 atoms): 253 to 354 s each on 16 vCPUs (AMD EPYC, Intel Xeon).", "rev-vdW-DF2 relaxation of a slab in our DFT code (54 atoms): 18 s on 16 vCPUs (AMD EPYC).", "rev-vdW-DF2 single point on a slab in our DFT code, with a search for lower electronic states, 3 runs (54 to 58 atoms): 11 to 188 s each on 16 vCPUs (AMD EPYC, Intel Xeon).", "r²SCAN+rVV10 single point on a slab in our DFT code, with a search for lower electronic states, 2 runs (54 to 58 atoms): 63 to 105 s each on 16 vCPUs (AMD EPYC, Intel Xeon).", "optB88-vdW single point on a slab in our DFT code, with a search for lower electronic states, 2 runs (54 to 58 atoms): 24 to 50 s each on 16 vCPUs (AMD EPYC, Intel Xeon).", "RPBE single point on a slab in our DFT code, with a search for lower electronic states, 2 runs (54 to 58 atoms): 16 to 17 s each on 16 vCPUs (AMD EPYC).", "searches for saddles and their ends with a learned potential, and not DFT (58 atoms): 28 s on one shared H100.", "rev-vdW-DF2 force constants of an adsorbate by finite differences in our DFT code (58 atoms): 177 s on 16 vCPUs (AMD EPYC)."]}